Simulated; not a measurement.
{"formula": "CoCl2", "space_group": "R-3m", "property": "relaxed structure and ground state", "method": {"name": "LAK", "program": "VASP 6.6.1", "in_general": "The crystal is relaxed with density functional theory in VASP, a plane-wave PAW code, using LAK, a meta-GGA functional, with spin. DFT starts from a learned potential's guess (PET-MAD or PET-OMat) where that lies near the starting structure, and from the starting structure too where the guess goes far. A few collinear magnetic orders are tried wherever a moment survives, and the relaxation keeps the starting symmetry unless such an order lowers it. All this is at 0 K, for perfectly ordered crystals, without zero-point energy, spin–orbit coupling, a Hubbard U or long-range dispersion forces. VASP gives the energies, forces and stresses, and our own optimiser moves the atoms and the cell, with the stress corrected for the finite cutoff."}, "caution": "Some of these results are doubtful; see the notes after them.", "structure": {"cell": {"a": 3.615, "c": 17.225}, "sites": [["Co", "3a", 0, 0, 0], ["Cl", "6c", 0, 0, 0.2566]], "relaxed_in": "LAK", "starting_structure": "a measured one from the Crystallography Open Database", "before_relaxation": {"space_group": "R-3m", "cell": {"a": 3.543, "c": 17.431}, "sites": [["Co", "3a", 0, 0, 0], ["Cl", "6c", 0, 0, 0.25]]}}, "values": {"volume_Å3_per_atom": 21.66, "density_g_per_cm3": 3.32, "formation_energy_eV_per_atom": -1.22, "band_gap_eV": 1.8, "least_direct_gap_eV": 1.85, "magnetic_order": "ferromagnetic", "net_spin_moment_μB_per_formula_unit": 3.0, "largest_atomic_spin_moment_μB": 2.66}, "measured": ["Measured at an unlisted temperature: a = 3.543 Å and c = 17.431 Å (Zeitschrift für Kristallographie 88, 136, 1934; COD 1011293). Cells that old were often given in kX units, and so may be 0.2% too short. The relaxed volume is 2.9% larger. In the measured cell, the relaxed fractional coordinates put every atom within 0.12 Å of its measured place."], "notes_on_the_results": {"notes": ["Relaxed CoCl₂: space group R-3m, 3 atoms in the primitive cell, 21.66 Å³ per atom, 3.32 g/cm³", "Neighbours: Co has 6 Cl at 2.47 Å [CoCl₆ octahedron, angles 86 to 94°]. Cl has 3 Co at 2.47 Å. The shortest Co–Co distance is 3.62 Å.", "The strongest bonds, judged by their lengths, form layers, and the shortest contact between those is Cl–Cl at 3.73 Å.", "DFT ends in this structure both from the starting structure and from a learned potential's guess.", "Formation energy: −1.220 eV per atom, from ferromagnetic fcc Co (space group Fm-3m; LAK puts this form 66 meV per atom lower than hcp Co) and Cl₂ molecules.", "Magnetism: undecided, since the lowest states are too close to rank with confidence. One has opposed spins and no net moment, and the results here are for another, which is ferromagnetic, with a net moment of 3.00 μB per formula unit (μ₀M = 0.538 T). The moments within atomic spheres, whose radii are about 0.4 of each atom's shortest bond and so grow with it, are Co 2.66, Cl 0.14 μB.", "No state is clearly lower than this one, of those found from nine collinear starts. On the structure relaxed from parallel spins, rougher runs with fewer k-points give the states these energies in meV per Co, by the share of Co–Co pairs that are opposed: none at 3.62 Å and half at 6.12 Å, −3.0; none at 3.62 Å and all at 6.12 Å, −0.8; parallel, 0; 1/3 at 3.62 Å and 2/3 at 6.12 Å, +3.4. With each relaxed and with the full k-points, the best other state lies 0.6 meV per Co lower. That is within these runs' error, and here parallel spins are shown. The list leaves out further states, from +9.5 up.", "Band gap (LAK): 1.80 eV, indirect, from the zone-boundary point k = (0, 0.5, 1) to a point near k = (0.32, 0.3, 1.48). Both edges belong to the minority spin. The least direct gap within one spin is 1.85 eV, at the zone-boundary point k = (0, 0.5, 1). Here k is in the reciprocal axes of the conventional cell."]}, "run_times": {"this_calculation": ["VASP, LAK single point, 14 runs (light settings): from 26 s (3 atoms, 64 k-points) to 8.2 min (12 atoms, 32 k-points, spin-polarised) on 4 vCPUs, summing to 31 min.", "VASP, LAK single point (12 atoms, 100 k-points, spin-polarised): 19 min on 16 vCPUs (Intel Xeon).", "The learned potential PET-OMat, finite-difference Hessian to precondition DFT's relaxation, 9 runs: from 6 s (3 atoms) to 8 s (12 atoms) on 4 vCPUs (AMD EPYC), summing to 61 s.", "VASP, LAK relaxation, 3 runs (3 atoms, spin-polarised): from 2.9 min (49 k-points, 5 steps) to 8.2 min (81 k-points, 10 steps) on 4 vCPUs (Intel Xeon), summing to 14 min.", "VASP, LAK relaxation, 7 runs (spin-polarised): from 2.3 min (3 atoms, 400 k-points, 3 steps) to 52 min (12 atoms, 100 k-points, 3 steps) on 16 vCPUs (AMD EPYC), summing to 2.4 h.", "VASP, LAK single point with band energies (3 atoms, 400 k-points, bands at 120 k-points, spin-polarised): 6.7 min on 4 vCPUs (AMD EPYC).", "Together these used 47 vCPU-hours."]}}